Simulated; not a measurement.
{"property": "XPS core-level shifts at a defect", "host": "monoclinic HfO₂", "formula": "HfO2", "space_group": "P2_1/c", "defect": "Al on a site of Hf next to La on a site of Hf", "symbol": "Al_Hf–La_Hf(-2)", "charge": -2, "series": ["Core-level shifts of Al in monoclinic HfO₂", "Core-level shifts of the host's atoms around a guest on a site of Hf next to La on a site of Hf in monoclinic HfO₂"], "method": "Every value is calculated by DFT, and not measured, in the plane-wave PAW program VASP 6.6.1. The cell has 144 sites, on a lattice from r²SCAN in our DFT code, with one mean-value k-point, a cutoff of 410 eV and the PAW files Al_GW, Hf_sv_GW, La and O. The start is the lowest state of this charge in an earlier search of many sites, shapes and spins, in r²SCAN and HSE06. Its relaxation is in the meta-GGA r²SCAN, as a closed shell. That state's bonds, charges and core levels are used to choose at most three atoms, within 5.5 Å of the defect. On that structure, r²SCAN, the screened hybrid HSE06 and the GGA PBEsol give each one's binding energy as the difference of two total energies (ΔSCF), without and with a whole core hole. Its electron leaves the cell, the valence electrons relax, and the atoms and the other core electrons are held. The hole has no spin, and there is no spin–orbit coupling. Such an energy holds a constant of the PAW file, so only its shift is given, from a reference in the same supercell. Our own code aligns each cell with the perfect one by its far atoms' core levels, and takes out the potential of a charged defect's images, as Kumagai and Oba's point charges (Phys. Rev. B 89, 195205) in the crystal's calculated static permittivity. Bader charges are from critic2, with the smooth valence density summed in the whole density's basins, so they can differ from all-electron ones. The warm-ups start from neutral atoms' density, which in a charged cell draws a harmless warning from VASP's mixer (BRMIX).", "definitions": "A positive shift is to a higher binding energy. It's that between two peaks of one sample, with one Fermi level, in the limit of few defects. A defect that moves the Fermi level also moves all the peaks together, which isn't counted. A charged defect's own potential is counted, with no screening by free carriers or by a nearby defect of the other sign. The initial-state part is from the Kohn–Sham core level in the ground state, and the screening part is the rest, which is negative where the electrons screen the hole better than at the reference. The final state is the one that an SCF with a closed shell reached, and there are no satellites, widths or intensities. Few atoms lie beside a dilute defect, so a shift doesn't show that its peak could be seen. A small v is a vacancy.", "lab_check": "This method missed its lab check, whose mark was a mean miss of 25%. On 36 shifts of a host's atom with one or two known bonds changed, r²SCAN's mean miss was 0.63 eV, or 56% of the measured shifts' mean size (59% in HSE06 and 52% in PBEsol). Of the 34 that were measured at 0.3 eV or more, it gave 33 the right sign and 1 almost no shift, but it gave the smaller shift of Si–H in silicon the wrong sign. All are lines of O, C, Si, Ge or As, so no metal's line was checked, and none was measured at a lone defect in a bulk crystal. They are of the same bond at a surface, at an interface or in a film, where its strain, screening and charge differ. Our shift was too large in 13 of the 14 where our defect was charged (mostly O–H), and too small in 15 of the 22 where it was neutral. On 6 shifts between two forms of a guest, mostly in heavily doped or implanted samples, r²SCAN's mean miss was 2.55 eV (89%), with every sign right. Most of that miss is from two shifts in SiO₂ between forms of opposite charge, which it made about 2.5 times too large.", "known_error": "In our tests in r²SCAN, a cell about twice as large moved 35 shifts at 16 charged defects by a mean 0.02 eV (1.5% of their mean size) and at most 0.08, and 12 shifts at 6 neutral ones by a mean 0.04 eV (6%) and at most 0.15, at a deep defect in silicon. A cutoff of 600 eV with harder PAW files for the light elements moved 20 shifts by a mean 0.01 eV (0.7%). Like atoms' core levels in the perfect cells differ by up to 0.04 eV, and mostly by under 0.01, so a shift of under 0.1 eV means little. Searching 61 defects again, with three times the random moves, found a lower state at 7 of their 183 stable charges (4%).", "notes": ["La's own line isn't given, as charge that falls into its 4f shell splits that line.", "In our tests on a few gas molecules, the frozen core of this PAW file for Al put two Al 2p shifts a mean 0.15 eV (12%) off all-electron ΔSCF's in PySCF.", "In our tests on a few gas molecules, this PAW file for Hf, with its frozen core, made Hf 4f shifts from the HfO₂ molecule's line about 0.3 eV (19%) larger than all-electron ΔSCF's in PySCF."], "lines": [{"line": "Al 2p", "atom": "Al1", "which": "the defect's own Al", "neighbours_in_r²SCAN": "6 O at 1.83 to 2.15 Å", "Bader_charge_in_r²SCAN_e": 2.52, "against": "the line of Al_Hf(-1) in the same crystal", "shift_eV": {"r²SCAN": -0.47, "HSE06": -0.49, "PBEsol": -0.45}, "agreement_between_methods": "The three methods agree on the sign. They span 0.04 eV, or 9% of their mean size.", "parts_in_r²SCAN_eV": {"initial_state": -0.48, "screening": 0.01}, "alignment_and_images_included_in_r²SCAN_eV": -0.08, "reference_sites_in_r²SCAN": [{"neighbours": "6 O at 1.85 to 2.12 Å", "Bader_charge_e": 2.52}]}, {"line": "O 1s", "atom": "O3", "which": "the O whose bonds the defect changes most, or one of several such, which is on or near a site of its own, 1.8 Å from the nearest part of the defect", "neighbours_in_r²SCAN": "1 Al at 1.83 Å, 1 Hf at 2.06 Å and 1 La at 2.30 Å", "Bader_charge_in_r²SCAN_e": -1.43, "against": "the line of O on the same kind of site in the perfect crystal", "shift_eV": {"r²SCAN": -1.03, "HSE06": -1.06, "PBEsol": -0.99}, "shift_from_the_mean_line_of_all_its_sites_eV": {"r²SCAN": -1.27, "HSE06": -1.32, "PBEsol": -1.23}, "agreement_between_methods": "The three methods agree on the sign. They span 0.07 eV, or 7% of their mean size.", "parts_in_r²SCAN_eV": {"initial_state": -1.14, "screening": 0.11}, "alignment_and_images_included_in_r²SCAN_eV": -0.35, "reference_sites_in_r²SCAN": [{"share": 0.5, "neighbours": "4 Hf at 2.14 to 2.25 Å", "Bader_charge_e": -1.35, "shift_from_the_mean_eV": 0.24}, {"is_this_atom's": true, "share": 0.5, "neighbours": "3 Hf at 2.04 to 2.14 Å", "Bader_charge_e": -1.29, "shift_from_the_mean_eV": -0.24}]}, {"line": "Hf 4f", "atom": "Hf17", "which": "of the Hf at and around the defect, the one with the largest initial-state shift, which is on or near a site of its own, 3.3 Å from the nearest part of the defect", "neighbours_in_r²SCAN": "7 O at 2.06 to 2.30 Å", "Bader_charge_in_r²SCAN_e": 2.62, "against": "the line of Hf in the perfect crystal", "shift_eV": {"r²SCAN": -0.73, "HSE06": -0.74, "PBEsol": -0.7}, "agreement_between_methods": "The three methods agree on the sign. They span 0.04 eV, or 6% of their mean size.", "parts_in_r²SCAN_eV": {"initial_state": -0.71, "screening": -0.02}, "alignment_and_images_included_in_r²SCAN_eV": -0.33, "reference_sites_in_r²SCAN": [{"neighbours": "7 O at 2.04 to 2.25 Å", "Bader_charge_e": 2.65}]}], "structure_in_r²SCAN": {"shape": "One Al lies on a 7-fold site of Hf, with 6 O at 1.83 to 2.15 Å. One La lies 0.31 Å from a 7-fold site of Hf, with 7 O at 2.25 to 2.55 Å. Those two atoms are 3.67 Å apart.", "largest_force_eV_per_Å": 0.03, "triplet_above_the_closed_shell_at_this_structure_and_k_point_eV": 4.56, "nearest_and_most_shifted_atoms": {"columns": "atom, x, y and z (Å from the defect's middle), Bader charge (e), and initial-state shift (eV; Al 2p, Hf 4f and O 1s) from its own site in the perfect crystal, or for one of the defect's own atoms from its reference", "rows": ["Al1 -1.285 -1.288 0.260 +2.52 -0.48", "La2 1.285 1.288 -0.259 +2.13 –", "O3 -0.632 0.109 -0.729 -1.43 -1.14", "O4 0.319 -2.223 0.396 -1.40 -0.55", "O5 -0.587 -0.455 1.895 -1.39 -0.45", "O6 -2.386 -2.634 1.271 -1.42 -0.37", "O7 -2.037 -2.416 -1.259 -1.43 -0.60", "O8 -2.904 -0.072 0.996 -1.41 -0.66", "O9 0.315 3.205 0.405 -1.29 -0.73", "O10 2.315 -0.159 1.214 -1.34 -0.52", "O11 0.642 2.135 -2.370 -1.30 -0.69", "O12 2.712 -0.202 -1.594 -1.34 -0.45", "O13 2.694 2.575 1.395 -1.35 -0.58", "O14 3.130 2.622 -1.403 -1.35 -0.64", "O15 -2.847 0.140 -1.835 -1.29 -1.26", "Hf16 1.097 -1.570 2.273 +2.63 -0.44", "Hf17 -1.047 0.959 -2.559 +2.62 -0.71"]}, "references": {"Al_Hf(-1)": "One Al lies on a 7-fold site of Hf, with 6 O at 1.85 to 2.12 Å."}, "primitive_cell_Å": ["5.1136 0.0000 -0.0068", "0.0000 5.1816 0.0000", "-0.8647 0.0000 5.2237"], "supercell_matrix": [[-1, 2, -1], [1, 2, 1], [2, -1, -1]], "nearest_image_Å": 12.4}, "run_times": ["r²SCAN relaxation in VASP, with core levels and a triplet's single point, 2 runs (144 atoms): 535 to 1,340 s each on 16 vCPUs (AMD EPYC).", "r²SCAN relaxation of the perfect cell in VASP, with core levels and Bader charges (144 atoms): 341 s on 16 vCPUs (AMD EPYC).", "r²SCAN single point in VASP, and its Bader charges in critic2, 3 runs (144 atoms): 180 to 340 s each on 16 vCPUs (AMD EPYC, Intel Xeon).", "r²SCAN single points without a core hole and with each, in VASP, from a semilocal warm-up, 4 runs (144 atoms): 285 to 931 s each on 16 vCPUs (AMD EPYC, Intel Xeon).", "HSE06 single point without a core hole, in VASP, from a semilocal warm-up, 3 runs (144 atoms): 1,096 to 14,521 s each on 16 vCPUs (AMD EPYC, Intel Xeon).", "HSE06 single point with a core hole, in VASP, from a semilocal warm-up, 7 runs (144 atoms): 1,254 to 2,800 s each on 16 vCPUs (AMD EPYC, Intel Xeon).", "PBEsol single points without a core hole and with each, in VASP, from a semilocal warm-up, 4 runs (144 atoms): 370 to 675 s each on 16 vCPUs (AMD EPYC, Intel Xeon).", "PBEsol single point without a core hole, in VASP, from a semilocal warm-up (144 atoms): 222 s on 16 vCPUs (AMD EPYC)."]}